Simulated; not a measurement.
{"formula": "YRu4P3", "space_group": "P4/mmm", "property": "electric field gradients and quadrupole couplings", "method": {"name": "r²SCAN", "program": "dft", "known_error": "In our tests on 74 crystals, 83 quadrupole couplings of various elements lay typically 10% from the measured ones, and within 25% four times in five, though small ones can be far off."}, "notes": ["The gradients are for atoms at rest. Vzz is the tensor's principal value of largest size. A coupling is the size of eQVzz/h, for the isotope's tabulated quadrupole moment Q (Stone, IAEA, INDC(NDS)-0833, 2021). A site's number counts its element's sites in the structure's order."], "caution": "Some of these results are doubtful; see the notes after them.", "structure": {"cell": {"a": 4.002, "c": 7.506}, "sites": [["Y", "1a", 0, 0, 0], ["Ru", "4i", 0, 0.5, 0.3141], ["P", "1b", 0, 0, 0.5], ["P", "2h", 0.5, 0.5, 0.1669]], "relaxed_in": "r²SCAN", "starting_structure": "a calculated one from the Alexandria database"}, "values": {"sites": {"Y": {"Vzz_1e21_V_per_m2": -7.43, "asymmetry": 0.0}, "Ru": {"Vzz_1e21_V_per_m2": 1.77, "asymmetry": 0.74, "Vzz_axis": "along c", "isotope": "101Ru", "quadrupole_coupling_size_MHz": 19.7, "highest_NQR_line_MHz": 5.42}, "P1": {"Vzz_1e21_V_per_m2": 0.2, "asymmetry": 0.0}, "P2": {"Vzz_1e21_V_per_m2": 4.24, "asymmetry": 0.0}}}, "ground_state": {"method": "r²SCAN", "program": "dft", "energy_above_hull_meV_per_atom": 49, "magnetic_order": "none"}, "notes_on_the_results": {"notes": ["By Löwdin's projections, Ru's d orbitals hold 7.53 electrons, and dxy + dx²−y² − (dxz + dyz)/2 − dz² is −0.10, with z along the axis of Vzz. These counts move charge from anions to cations, so they compare only between sites with like neighbours, and to about 0.03 electron. A positive imbalance makes Vzz more positive, but uneven p orbitals, which aren't counted, often outweigh it.", "At Y, P1 and P2, a coarser mesh of k-points may change the gradient by up to a quarter, or by 0.04 × 10²¹ V/m² where it is small."]}, "run_times": {"this_property": ["r²SCAN single point with electric field gradients (8 atoms, 3,200 k-points): 14 s on 16 vCPUs (AMD EPYC).", "r²SCAN single point with electric field gradients (8 atoms, 1,452 k-points): 17 s on 4 vCPUs (AMD EPYC).", "r²SCAN single point (8 atoms, 720 k-points): 15 s on 4 vCPUs (AMD EPYC).", "Together these used 5.9 vCPU-minutes."]}}